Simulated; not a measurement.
{"formula": "Ba4In2Te2S5", "space_group": "P4/mbm", "property": "surface energy and band edges", "of": {"face": "(1 0 1)", "termination": "Ba, with Te at 0.64 Å beneath it as cut"}, "method": {"name": "r²SCAN+rVV10 on a slab, with HSE06 for the band edges that are marked so", "program": "dft", "known_error": "In our tests on ten faces, ionisation energies were on average 0.4 eV off in HSE06 and 0.8 in r²SCAN, and up to 1.1 and 1.7 too low (MgO), and seven faces' affinities 0.3 and 0.4 eV off on average, and up to 0.9 and 1.2; the surface energy is untested."}, "notes": ["The band edges are the crystal's own, and leave out the face's states in the gap.", "The cut isn't flat, but goes round some atoms.", "The cut breaks 10.3 Ba–S (3.08 to 3.40 Å), 6.9 Ba–Te (3.89 Å) and 1.7 In–S (2.45 Å) bonds per nm², for the two new faces together.", "The slab is bare and stoichiometric. A learned potential (PET-OMat) chose its cut and starting positions, from which r²SCAN+rVV10 relaxed it, with its middle held. A reconstruction may have been missed.", "The remaining notes are on the crystal's structure and ground state.", "The gap in r²SCAN+rVV10 is typically 20 to 30% too narrow, by our tests.", "With spin–orbit coupling a gap in r²SCAN+rVV10 is usually too narrow, so it needn't be nearer the real one than the gap without."], "caution": "Some of these results are doubtful; see the notes after them.", "values": {"surface_energy_J_per_m2": 0.73, "ionisation_energy_eV": 4.26, "electron_affinity_eV": 1.87, "ionisation_energy_hse06_eV": 4.52, "electron_affinity_hse06_eV": 1.62, "gap_at_face_eV": 2.08, "empty_surface_states_below_conduction_bottom_eV": 0.32, "tensile_surface_stress_averaged_over_directions_N_per_m": -0.2, "outer_atoms_move_out_from_slab_middle_A": {"Ba": -0.39}}, "structure": {"cell": {"a": 8.37, "c": 11.042}, "sites": [["Ba", "4e", 0, 0, 0.2815], ["Ba", "4g", 0.1576, 0.6576, 0], ["In", "4f", 0, 0.5, 0.3396], ["Te", "4h", 0.185, 0.685, 0.5], ["S", "2a", 0, 0, 0], ["S", "8k", 0.3433, 0.8433, 0.1952]], "relaxed_in": "r²SCAN+rVV10", "starting_structure": "a calculated one from the Materials Project", "slab": {"atoms": 78, "thickness_A": 20.0, "surface_cell": {"a": 8.37, "b": 13.86, "gamma": 90.0}}}, "ground_state": {"method": "r²SCAN+rVV10", "program": "dft", "energy_above_hull_meV_per_atom": 0, "magnetic_order": "none"}, "notes_on_the_results": {"notes": ["Relaxing moves In atoms by up to 1.0 Å, so the values are of a face that has rearranged, and may no longer end as it was cut.", "The values leave out spin–orbit coupling, which takes the crystal's gap from 2.39 to 2.28 eV, and can move both band edges.", "Another cut of this face gives 0.7 J/m²."]}, "run_times": {"this_property": ["The learned potential PET-OMat, first guess at the structure, which DFT may not use (26 atoms): 13 s on 4 vCPUs (AMD EPYC).", "The learned potential PET-OMat, screening and relaxations of candidate slabs, 3 runs (at most 128 atoms): from 65 s (1 face) to 8.2 min (13 faces) on 16 vCPUs, summing to 11 min.", "r²SCAN+rVV10 relaxation in a fixed cell, 10 runs (cell with vacuum): from 20 s (26 atoms, 4 k-points, 5 steps) to 2.3 min (156 atoms, 2 k-points, 5 steps) on 16 vCPUs (AMD EPYC), summing to 11 min.", "r²SCAN+rVV10 single point, 15 runs: from 12 s (26 atoms, 9 k-points, cell with vacuum) to 2.9 min (156 atoms, 4 k-points, cell with vacuum) on 16 vCPUs, summing to 12 min.", "r²SCAN+rVV10 single point, 4 runs (26 atoms): from 20 s (18 k-points) to 26 s (24 k-points) on 4 vCPUs (AMD EPYC), summing to 91 s.", "r²SCAN+rVV10 single point with band energies, 5 runs (cell with vacuum): from 55 s (52 atoms, 9 k-points, bands at 16 k-points) to 8.4 min (156 atoms, 4 k-points, bands at 14 k-points) on 16 vCPUs (AMD EPYC), summing to 18 min.", "r²SCAN+rVV10 single point with band energies, 2 runs (26 atoms, bands at 1 k-point): 17 s (8 k-points) and 20 s (18 k-points) on 4 vCPUs (AMD EPYC).", "HSE06 single point with band energies (26 atoms, 18 k-points, bands at 2 k-points): 32 s on 32 vCPUs (AMD EPYC).", "HSE06 single point, 5 runs (cell with vacuum): from 52 s (26 atoms, 4 k-points) to 2.3 min (104 atoms, 1 k-point) on 16 vCPUs (AMD EPYC), summing to 8.2 min.", "Together these used 16 vCPU-hours.", "These runs were for 5 cuts of its faces together."]}}